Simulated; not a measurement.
{"formula": "Mg14ZrCu", "space_group": "Amm2", "property": "electric field gradients and quadrupole couplings", "method": {"name": "r²SCAN", "program": "dft", "known_error": "In our tests on 74 crystals, 83 quadrupole couplings of various elements lay typically 10% from the measured ones, and within 25% four times in five, though small ones can be far off."}, "notes": ["The gradients are for atoms at rest. Vzz is the tensor's principal value of largest size. A coupling is the size of eQVzz/h, for the isotope's tabulated quadrupole moment Q (Stone, IAEA, INDC(NDS)-0833, 2021). A site's number counts its element's sites in the structure's order."], "caution": "Some of these results are doubtful; see the notes after them.", "structure": {"cell": {"a": 10.016, "b": 6.168, "c": 11.156}, "sites": [["Mg", "2a", 0, 0, 0], ["Mg", "2a", 0, 0, 0.4978], ["Mg", "4c", 0.2468, 0, 0.662], ["Mg", "4c", 0.2797, 0, 0.1486], ["Mg", "4d", 0, 0.2448, 0.2487], ["Mg", "4e", 0.5, 0.2385, 0.7642], ["Mg", "8f", 0.2574, 0.249, 0.4136], ["Zr", "2b", 0.5, 0, 0.5124], ["Cu", "2b", 0.5, 0, 0.984]], "relaxed_in": "r²SCAN", "starting_structure": "a calculated one from the Alexandria database"}, "values": {"sites": {"Mg1": {"Vzz_1e21_V_per_m2": 0.42, "asymmetry": 0.1, "isotope": "25Mg", "quadrupole_coupling_size_MHz": 2.01, "highest_NQR_line_MHz": 0.602}, "Mg2": {"Vzz_1e21_V_per_m2": 0.56, "asymmetry": 0.02, "isotope": "25Mg", "quadrupole_coupling_size_MHz": 2.72, "highest_NQR_line_MHz": 0.815}, "Mg3": {"Vzz_1e21_V_per_m2": -0.57, "asymmetry": 0.07, "isotope": "25Mg", "quadrupole_coupling_size_MHz": 2.76, "highest_NQR_line_MHz": 0.826}, "Mg4": {"Vzz_1e21_V_per_m2": 0.35, "asymmetry": 0.25, "isotope": "25Mg", "quadrupole_coupling_size_MHz": 1.66, "highest_NQR_line_MHz": 0.493}, "Mg5": {"Vzz_1e21_V_per_m2": -0.32, "asymmetry": 0.55, "isotope": "25Mg", "quadrupole_coupling_size_MHz": 1.54, "highest_NQR_line_MHz": 0.439}, "Mg6": {"Vzz_1e21_V_per_m2": -1.66, "asymmetry": 0.0, "isotope": "25Mg", "quadrupole_coupling_size_MHz": 7.99, "highest_NQR_line_MHz": 2.4}, "Mg7": {"Vzz_1e21_V_per_m2": -0.6, "asymmetry": 0.62, "isotope": "25Mg", "quadrupole_coupling_size_MHz": 2.89, "highest_NQR_line_MHz": 0.815}, "Zr": {"Vzz_1e21_V_per_m2": 3.46, "asymmetry": 0.42, "isotope": "91Zr", "quadrupole_coupling_size_MHz": 14.7, "highest_NQR_line_MHz": 4.28}, "Cu": {"Vzz_1e21_V_per_m2": -4.49, "asymmetry": 0.17, "Vzz_axis": "along b (towards a neighbouring Zr)", "isotope": "63Cu", "quadrupole_coupling_size_MHz": 23.9, "highest_NQR_line_MHz": 12.0}}}, "ground_state": {"method": "r²SCAN", "program": "dft", "energy_above_hull_meV_per_atom": 63, "magnetic_order": "none"}, "notes_on_the_results": {"notes": ["By Löwdin's projections, Cu's d orbitals hold 9.81 electrons, and dxy + dx²−y² − (dxz + dyz)/2 − dz² is +0.03, with z along the axis of Vzz. These counts move charge from anions to cations, so they compare only between sites with like neighbours, and to about 0.03 electron. A positive imbalance makes Vzz more positive, but uneven p orbitals, which aren't counted, often outweigh it.", "At Mg1, Mg2, Mg3, Mg4, Mg5, Mg6, Mg7 and Zr, a coarser mesh of k-points may change the gradient by up to a quarter, or by 0.04 × 10²¹ V/m² where it is small."]}, "run_times": {"this_property": ["r²SCAN single point with electric field gradients, 2 runs (16 atoms): 25 s (320 k-points) and 50 s (648 k-points) on 16 vCPUs (Intel Xeon).", "r²SCAN single point (16 atoms, 648 k-points): 68 s on 16 vCPUs (Intel Xeon).", "Together these used 38 vCPU-minutes."]}}